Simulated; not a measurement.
{"series": "On amorphous HfO₂ with 6.7 F per nm², one Hf atom takes 2 of an anionic ligand in exchange for the surface's halide", "what_changes": "the ligand", "about": "These values are gathered from the members' own records, and the series may have further members that aren't given here. A pair of members is compared in the methods that have both. The methods disagree on it if two put it in opposite orders, each by more than any stated margin, and it's otherwise too close to tell if one is within that margin. Signs are counted likewise. A percentage is null where the mean size is within the margin. Agreement between methods doesn't show that they're right.", "quantities": [{"quantity": "the energy to take up the last ligand from its acid, in eV", "methods_and_checks": ["A model of a step in thermal atomic layer etching. Materials and reagents are varied systematically, so this pair needn't be a known or workable etch. Each value is the energy of its equation's right side less the left, so a large positive one is a very unfavourable step. What isn't in square brackets is a gas. Each gas is the one written molecule, though some would condense or form dimers, as those of Al and Ga do strongly. Plane-wave PAW DFT, with no zero-point terms. Learned potentials proposed the structures, r²SCAN+rVV10 converged them, and any other method is a single point on those. RPBE has no dispersion term, so can put a state that dispersion binds, as it does a large adsorbed molecule, far too high. This sort missed our check against the temperatures at which chlorosilanes and TiCl₄ begin to etch fluoride powders, which tests only an order. Over 17 cases, the energy of an atom's whole removal from one flat face in r²SCAN+rVV10 put 28 of 38 like pairs (74%) in the measured order, where the mark was 75% and chance gives 50%. Those cases rest on seven slabs, and no other ligand or sort of surface was tested. With two or more ligands on the atom, one search alone can miss a far lower form. "], "members": [{"member": "Br", "note": "[Hf with 1 Br] + HBr → [Hf with 2 Br] + HF. It starts from a rebuilt surface, 0.21 eV below the prepared one in r²SCAN+rVV10, in which the Hf atom has 5 F and 1 O as neighbours. An O and an F beside that atom have traded sites. The whole face can rebuild to a lower form. Its own record lists a doubt.", "r²SCAN+rVV10": 0.24, "HSE06-D3(BJ)": 0.02, "rev-vdW-DF2": 0.23, "RPBE": 0.27, "ωB97M-V": 0.23}, {"member": "CH₃", "note": "[Hf with 1 CH₃] + CH₄ → [Hf with 2 CH₃] + HF. It starts from a rebuilt surface, 0.21 eV below the prepared one in r²SCAN+rVV10, in which the Hf atom has 5 F and 1 O as neighbours. An O and an F beside that atom have traded sites. The whole face can rebuild to a lower form. Its own record lists a doubt.", "r²SCAN+rVV10": 2.87, "HSE06-D3(BJ)": 2.7, "rev-vdW-DF2": 2.77, "RPBE": 2.92, "ωB97M-V": 2.81}, {"member": "Cl", "note": "[Hf with 1 Cl] + HCl → [Hf with 2 Cl] + HF. It starts from a rebuilt surface, 0.21 eV below the prepared one in r²SCAN+rVV10, in which the Hf atom has 5 F and 1 O as neighbours. An O and an F beside that atom have traded sites. The whole face can rebuild to a lower form. Its own record lists a doubt.", "HSE06-D3(BJ)": 0.09, "rev-vdW-DF2": 0.23, "RPBE": 0.27}, {"member": "C₂H₅", "note": "[Hf with 1 C₂H₅] + C₂H₆ → [Hf with 2 C₂H₅] + HF. It starts from a rebuilt surface, 0.21 eV below the prepared one in r²SCAN+rVV10, in which the Hf atom has 5 F and 1 O as neighbours. An O and an F beside that atom have traded sites. With 2 C₂H₅, 1 of the surface's own O has changed site. That state's energy includes this, on which the methods can differ much. By a learned potential, the surface with 2 C₂H₅ on its Hf atom and 2 F fewer is metastable by about 0.5 eV. The whole face can rebuild to a lower form. Its own record lists a doubt.", "r²SCAN+rVV10": 2.87, "HSE06-D3(BJ)": 2.78, "rev-vdW-DF2": 2.8, "RPBE": 3.48, "ωB97M-V": 2.77}, {"member": "H", "note": "[Hf with 1 H] + H₂ → [Hf with 2 H] + HF. It starts from a rebuilt surface, 0.21 eV below the prepared one in r²SCAN+rVV10, in which the Hf atom has 5 F and 1 O as neighbours. An O and an F beside that atom have traded sites. With 1 H, 1 H lies under the surface, and no way there was calculated. So that state's energy isn't that of binding on top. With 2 H, a form with a ligand on a neighbouring atom may lie lower. With 2 H, 1 H lies under the surface, and no way there was calculated. So that state's energy isn't that of binding on top. The whole face can rebuild to a lower form. Its own record lists a doubt.", "r²SCAN+rVV10": 2.19, "HSE06-D3(BJ)": 1.98, "rev-vdW-DF2": 2.11, "RPBE": 2.03, "ωB97M-V": 2.05}, {"member": "HCOO", "note": "[Hf with 1 HCOO] + HCOOH → [Hf with 2 HCOO] + HF. It starts from a rebuilt surface, 0.21 eV below the prepared one in r²SCAN+rVV10, in which the Hf atom has 5 F and 1 O as neighbours. An O and an F beside that atom have traded sites. With 1 HCOO, 1 of the surface's own O has changed site. That state's energy includes this, on which the methods can differ much. With 2 HCOO, 1 of the surface's own O has changed site. That state's energy includes this, on which the methods can differ much. The whole face can rebuild to a lower form. Its own record lists a doubt.", "r²SCAN+rVV10": -0.39, "HSE06-D3(BJ)": -0.47, "rev-vdW-DF2": -0.39, "ωB97M-V": -0.41}, {"member": "I", "note": "[Hf with 1 I] + HI → [Hf with 2 I] + HF. It starts from a rebuilt surface, 0.21 eV below the prepared one in r²SCAN+rVV10, in which the Hf atom has 5 F and 1 O as neighbours. An O and an F beside that atom have traded sites. The whole face can rebuild to a lower form. Its own record lists a doubt.", "r²SCAN+rVV10": 0.38, "HSE06-D3(BJ)": 0.06, "rev-vdW-DF2": 0.37, "RPBE": 0.42, "ωB97M-V": 0.35}, {"member": "Me₂amd", "note": "[Hf with 1 Me₂amd] + H(Me₂amd) → [Hf with 2 Me₂amd] + HF. It starts from a rebuilt surface, 0.21 eV below the prepared one in r²SCAN+rVV10, in which the Hf atom has 5 F and 1 O as neighbours. An O and an F beside that atom have traded sites. Me₂amd is N,N'-dimethylacetamidinate. The whole face can rebuild to a lower form. Its own record lists a doubt.", "r²SCAN+rVV10": 0.35, "HSE06-D3(BJ)": 0.22, "rev-vdW-DF2": 0.39, "RPBE": 1.54}, {"member": "NMe₂", "note": "[Hf with 1 NMe₂] + HNMe₂ → [Hf with 2 NMe₂] + HF. It starts from a rebuilt surface, 0.21 eV below the prepared one in r²SCAN+rVV10, in which the Hf atom has 5 F and 1 O as neighbours. An O and an F beside that atom have traded sites. NMe₂ is dimethylamide. The whole face can rebuild to a lower form. Its own record lists a doubt.", "r²SCAN+rVV10": 0.92, "HSE06-D3(BJ)": 0.82, "rev-vdW-DF2": 0.91, "RPBE": 1.52, "ωB97M-V": 0.85}, {"member": "OCH₃", "note": "[Hf with 1 OCH₃] + CH₃OH → [Hf with 2 OCH₃] + HF. It starts from a rebuilt surface, 0.21 eV below the prepared one in r²SCAN+rVV10, in which the Hf atom has 5 F and 1 O as neighbours. An O and an F beside that atom have traded sites. The whole face can rebuild to a lower form. Its own record lists a doubt.", "r²SCAN+rVV10": 0.18, "HSE06-D3(BJ)": 0.14, "rev-vdW-DF2": 0.18, "RPBE": 0.55, "ωB97M-V": 0.13}, {"member": "acac", "note": "[Hf with 1 acac] + Hacac → [Hf with 2 acac] + HF. It starts from a rebuilt surface, 0.21 eV below the prepared one in r²SCAN+rVV10, in which the Hf atom has 5 F and 1 O as neighbours. An O and an F beside that atom have traded sites. With 1 acac, 1 of the surface's own F has gone to a new site, and that state's energy includes this, on which the methods can differ much. acac is acetylacetonate. The whole face can rebuild to a lower form. Its own record lists a doubt.", "r²SCAN+rVV10": -0.22, "HSE06-D3(BJ)": -0.38, "rev-vdW-DF2": -0.23, "RPBE": 0.3, "ωB97M-V": -0.42}, {"member": "hfac", "note": "[Hf with 1 hfac] + Hhfac → [Hf with 2 hfac] + HF. It starts from a rebuilt surface, 0.21 eV below the prepared one in r²SCAN+rVV10, in which the Hf atom has 5 F and 1 O as neighbours. An O and an F beside that atom have traded sites. With 1 hfac, 1 of the surface's own O has changed site. That state's energy includes this, on which the methods can differ much. With 2 hfac, 1 of the surface's own O has changed site. That state's energy includes this, on which the methods can differ much. hfac is hexafluoroacetylacetonate. The whole face can rebuild to a lower form. Its own record lists a doubt.", "r²SCAN+rVV10": -0.21, "HSE06-D3(BJ)": -0.14, "rev-vdW-DF2": -0.04, "RPBE": 0.88, "ωB97M-V": -0.24}]}, {"quantity": "the energy for the atom to leave with its ligands, in eV", "methods_and_checks": ["A model of a step in thermal atomic layer etching. Materials and reagents are varied systematically, so this pair needn't be a known or workable etch. Each value is the energy of its equation's right side less the left, so a large positive one is a very unfavourable step. What isn't in square brackets is a gas. Each gas is the one written molecule, though some would condense or form dimers, as those of Al and Ga do strongly. Plane-wave PAW DFT, with no zero-point terms. Learned potentials proposed the structures, r²SCAN+rVV10 converged them, and any other method is a single point on those. RPBE has no dispersion term, so can put a state that dispersion binds, as it does a large adsorbed molecule, far too high. This sort missed our check against the temperatures at which chlorosilanes and TiCl₄ begin to etch fluoride powders, which tests only an order. Over 17 cases, the energy of an atom's whole removal from one flat face in r²SCAN+rVV10 put 28 of 38 like pairs (74%) in the measured order, where the mark was 75% and chance gives 50%. Those cases rest on seven slabs, and no other ligand or sort of surface was tested. With two or more ligands on the atom, one search alone can miss a far lower form. "], "members": [{"member": "Br", "note": "[Hf with 2 Br] → [vacancy] + HfF₂Br₂. It starts from a rebuilt surface, 0.21 eV below the prepared one in r²SCAN+rVV10, in which the Hf atom has 5 F and 1 O as neighbours. An O and an F beside that atom have traded sites. Around the vacancy, 1 of the surface's own O has changed site. That state's energy includes this, on which the methods can differ much. The whole face can rebuild to a lower form. Its own record lists a doubt.", "r²SCAN+rVV10": 4.48, "HSE06-D3(BJ)": 4.53, "rev-vdW-DF2": 3.67, "RPBE": 1.88, "ωB97M-V": 4.65}, {"member": "CH₃", "note": "[Hf with 2 CH₃] → [vacancy] + HfF₂(CH₃)₂. It starts from a rebuilt surface, 0.21 eV below the prepared one in r²SCAN+rVV10, in which the Hf atom has 5 F and 1 O as neighbours. An O and an F beside that atom have traded sites. Around the vacancy, 1 of the surface's own O has changed site. That state's energy includes this, on which the methods can differ much. The whole face can rebuild to a lower form. Its own record lists a doubt.", "r²SCAN+rVV10": 3.97, "HSE06-D3(BJ)": 3.77, "rev-vdW-DF2": 3.11, "RPBE": 1.24, "ωB97M-V": 4.12}, {"member": "Cl", "note": "[Hf with 2 Cl] → [vacancy] + HfF₂Cl₂. It starts from a rebuilt surface, 0.21 eV below the prepared one in r²SCAN+rVV10, in which the Hf atom has 5 F and 1 O as neighbours. An O and an F beside that atom have traded sites. Around the vacancy, 1 of the surface's own O has changed site. That state's energy includes this, on which the methods can differ much. The whole face can rebuild to a lower form. Its own record lists a doubt.", "r²SCAN+rVV10": 4.44, "HSE06-D3(BJ)": 4.39, "rev-vdW-DF2": 3.64, "RPBE": 1.86, "ωB97M-V": 4.6}, {"member": "C₂H₅", "note": "[Hf with 2 C₂H₅] → [vacancy] + HfF₂(C₂H₅)₂. It starts from a rebuilt surface, 0.21 eV below the prepared one in r²SCAN+rVV10, in which the Hf atom has 5 F and 1 O as neighbours. An O and an F beside that atom have traded sites. With 2 C₂H₅, 1 of the surface's own O has changed site. That state's energy includes this, on which the methods can differ much. Around the vacancy, 1 of the surface's own O has changed site. That state's energy includes this, on which the methods can differ much. By a learned potential, the surface with 2 C₂H₅ on its Hf atom and 2 F fewer is metastable by about 0.5 eV. The whole face can rebuild to a lower form. Its own record lists a doubt.", "r²SCAN+rVV10": 4.1, "HSE06-D3(BJ)": 3.85, "rev-vdW-DF2": 3.2, "RPBE": 0.83, "ωB97M-V": 4.3}, {"member": "H", "note": "[Hf with 2 H] → [vacancy] + HfH₂F₂. It starts from a rebuilt surface, 0.21 eV below the prepared one in r²SCAN+rVV10, in which the Hf atom has 5 F and 1 O as neighbours. An O and an F beside that atom have traded sites. With 2 H, a form with a ligand on a neighbouring atom may lie lower. With 2 H, 1 H lies under the surface, and no way there was calculated. So that state's energy isn't that of binding on top. Around the vacancy, 1 of the surface's own O has changed site. That state's energy includes this, on which the methods can differ much. The whole face can rebuild to a lower form. Its own record lists a doubt.", "r²SCAN+rVV10": 4.62, "HSE06-D3(BJ)": 4.48, "rev-vdW-DF2": 3.85, "RPBE": 2.38, "ωB97M-V": 4.68}, {"member": "HCOO", "note": "[Hf with 2 HCOO] → [vacancy] + HfF₂(HCOO)₂. It starts from a rebuilt surface, 0.21 eV below the prepared one in r²SCAN+rVV10, in which the Hf atom has 5 F and 1 O as neighbours. An O and an F beside that atom have traded sites. With 2 HCOO, 1 of the surface's own O has changed site. That state's energy includes this, on which the methods can differ much. Around the vacancy, 1 of the surface's own O has changed site. That state's energy includes this, on which the methods can differ much. The whole face can rebuild to a lower form. Its own record lists a doubt.", "r²SCAN+rVV10": 5.42, "HSE06-D3(BJ)": 5.15, "rev-vdW-DF2": 4.44, "RPBE": 2.07, "ωB97M-V": 5.64}, {"member": "I", "note": "[Hf with 2 I] → [vacancy] + HfF₂I₂. It starts from a rebuilt surface, 0.21 eV below the prepared one in r²SCAN+rVV10, in which the Hf atom has 5 F and 1 O as neighbours. An O and an F beside that atom have traded sites. Around the vacancy, 1 of the surface's own O has changed site. That state's energy includes this, on which the methods can differ much. The whole face can rebuild to a lower form. Its own record lists a doubt.", "r²SCAN+rVV10": 4.5, "HSE06-D3(BJ)": 4.68, "rev-vdW-DF2": 3.71, "RPBE": 1.88, "ωB97M-V": 4.71}, {"member": "Me₂amd", "note": "[Hf with 2 Me₂amd] → [vacancy] + HfF₂(Me₂amd)₂. It starts from a rebuilt surface, 0.21 eV below the prepared one in r²SCAN+rVV10, in which the Hf atom has 5 F and 1 O as neighbours. An O and an F beside that atom have traded sites. Around the vacancy, 1 of the surface's own O has changed site. That state's energy includes this, on which the methods can differ much. The whole face can rebuild to a lower form. Its own record lists a doubt.", "r²SCAN+rVV10": 4.91, "HSE06-D3(BJ)": 4.76, "rev-vdW-DF2": 3.94, "ωB97M-V": 5.13}, {"member": "NMe₂", "note": "[Hf with 2 NMe₂] → [vacancy] + HfF₂(NMe₂)₂. It starts from a rebuilt surface, 0.21 eV below the prepared one in r²SCAN+rVV10, in which the Hf atom has 5 F and 1 O as neighbours. An O and an F beside that atom have traded sites. Around the vacancy, 1 of the surface's own O has changed site. That state's energy includes this, on which the methods can differ much. The whole face can rebuild to a lower form. Its own record lists a doubt.", "r²SCAN+rVV10": 5.22, "HSE06-D3(BJ)": 5.06, "rev-vdW-DF2": 4.26, "RPBE": 1.68, "ωB97M-V": 5.48}, {"member": "OCH₃", "note": "[Hf with 2 OCH₃] → [vacancy] + HfF₂(OCH₃)₂. It starts from a rebuilt surface, 0.21 eV below the prepared one in r²SCAN+rVV10, in which the Hf atom has 5 F and 1 O as neighbours. An O and an F beside that atom have traded sites. Around the vacancy, 1 of the surface's own O has changed site. That state's energy includes this, on which the methods can differ much. The whole face can rebuild to a lower form. Its own record lists a doubt.", "r²SCAN+rVV10": 5.12, "HSE06-D3(BJ)": 4.87, "rev-vdW-DF2": 4.2, "RPBE": 2.06, "ωB97M-V": 5.3}, {"member": "acac", "note": "[Hf with 2 acac] → [vacancy] + HfF₂(acac)₂. It starts from a rebuilt surface, 0.21 eV below the prepared one in r²SCAN+rVV10, in which the Hf atom has 5 F and 1 O as neighbours. An O and an F beside that atom have traded sites. Around the vacancy, 1 of the surface's own O has changed site. That state's energy includes this, on which the methods can differ much. The whole face can rebuild to a lower form. Its own record lists a doubt.", "r²SCAN+rVV10": 4.6, "HSE06-D3(BJ)": 4.49, "rev-vdW-DF2": 3.64, "RPBE": 0.61, "ωB97M-V": 4.88}, {"member": "hfac", "note": "[Hf with 2 hfac] → [vacancy] + HfF₂(hfac)₂. It starts from a rebuilt surface, 0.21 eV below the prepared one in r²SCAN+rVV10, in which the Hf atom has 5 F and 1 O as neighbours. An O and an F beside that atom have traded sites. With 2 hfac, 1 of the surface's own O has changed site. That state's energy includes this, on which the methods can differ much. Around the vacancy, 1 of the surface's own O has changed site. That state's energy includes this, on which the methods can differ much. The whole face can rebuild to a lower form. Its own record lists a doubt.", "r²SCAN+rVV10": 4.55, "HSE06-D3(BJ)": 4.15, "rev-vdW-DF2": 3.36, "RPBE": 0.07, "ωB97M-V": 4.77}]}, {"quantity": "the energy of the whole removal from this site, in eV", "methods_and_checks": ["A model of a step in thermal atomic layer etching. Materials and reagents are varied systematically, so this pair needn't be a known or workable etch. Each value is the energy of its equation's right side less the left, so a large positive one is a very unfavourable step. What isn't in square brackets is a gas. Each gas is the one written molecule, though some would condense or form dimers, as those of Al and Ga do strongly. Plane-wave PAW DFT, with no zero-point terms. Learned potentials proposed the structures, r²SCAN+rVV10 converged them, and any other method is a single point on those. RPBE has no dispersion term, so can put a state that dispersion binds, as it does a large adsorbed molecule, far too high. This sort missed our check against the temperatures at which chlorosilanes and TiCl₄ begin to etch fluoride powders, which tests only an order. Over 17 cases, the energy of an atom's whole removal from one flat face in r²SCAN+rVV10 put 28 of 38 like pairs (74%) in the measured order, where the mark was 75% and chance gives 50%. Those cases rest on seven slabs, and no other ligand or sort of surface was tested. With two or more ligands on the atom, one search alone can miss a far lower form. "], "members": [{"member": "Br", "note": "[surface] + 2 HBr → [vacancy] + HfF₂Br₂ + 2 HF. It starts from a rebuilt surface, 0.21 eV below the prepared one in r²SCAN+rVV10, in which the Hf atom has 5 F and 1 O as neighbours. An O and an F beside that atom have traded sites. Around the vacancy, 1 of the surface's own O has changed site. That state's energy includes this, on which the methods can differ much. The whole face can rebuild to a lower form. Its own record lists a doubt.", "r²SCAN+rVV10": 4.89, "HSE06-D3(BJ)": 4.48, "rev-vdW-DF2": 4.07, "RPBE": 2.41, "ωB97M-V": 5.03}, {"member": "CH₃", "note": "[surface] + 2 CH₄ → [vacancy] + HfF₂(CH₃)₂ + 2 HF. It starts from a rebuilt surface, 0.21 eV below the prepared one in r²SCAN+rVV10, in which the Hf atom has 5 F and 1 O as neighbours. An O and an F beside that atom have traded sites. Around the vacancy, 1 of the surface's own O has changed site. That state's energy includes this, on which the methods can differ much. The whole face can rebuild to a lower form. Its own record lists a doubt.", "r²SCAN+rVV10": 9.23, "HSE06-D3(BJ)": 8.71, "rev-vdW-DF2": 8.2, "RPBE": 6.52, "ωB97M-V": 9.22}, {"member": "Cl", "note": "[surface] + 2 HCl → [vacancy] + HfF₂Cl₂ + 2 HF. It starts from a rebuilt surface, 0.21 eV below the prepared one in r²SCAN+rVV10, in which the Hf atom has 5 F and 1 O as neighbours. An O and an F beside that atom have traded sites. Around the vacancy, 1 of the surface's own O has changed site. That state's energy includes this, on which the methods can differ much. The whole face can rebuild to a lower form. Its own record lists a doubt.", "r²SCAN+rVV10": 4.9, "HSE06-D3(BJ)": 4.51, "rev-vdW-DF2": 4.05, "RPBE": 2.4, "ωB97M-V": 5.03}, {"member": "C₂H₅", "note": "[surface] + 2 C₂H₆ → [vacancy] + HfF₂(C₂H₅)₂ + 2 HF. It starts from a rebuilt surface, 0.21 eV below the prepared one in r²SCAN+rVV10, in which the Hf atom has 5 F and 1 O as neighbours. An O and an F beside that atom have traded sites. Around the vacancy, 1 of the surface's own O has changed site. That state's energy includes this, on which the methods can differ much. The whole face can rebuild to a lower form. Its own record lists a doubt.", "r²SCAN+rVV10": 9.38, "HSE06-D3(BJ)": 8.89, "rev-vdW-DF2": 8.35, "RPBE": 6.8, "ωB97M-V": 9.41}, {"member": "H", "note": "[surface] + 2 H₂ → [vacancy] + HfH₂F₂ + 2 HF. It starts from a rebuilt surface, 0.21 eV below the prepared one in r²SCAN+rVV10, in which the Hf atom has 5 F and 1 O as neighbours. An O and an F beside that atom have traded sites. Around the vacancy, 1 of the surface's own O has changed site. That state's energy includes this, on which the methods can differ much. The whole face can rebuild to a lower form. Its own record lists a doubt.", "r²SCAN+rVV10": 9.03, "HSE06-D3(BJ)": 8.37, "rev-vdW-DF2": 8.01, "RPBE": 6.13, "ωB97M-V": 8.86}, {"member": "HCOO", "note": "[surface] + 2 HCOOH → [vacancy] + HfF₂(HCOO)₂ + 2 HF. It starts from a rebuilt surface, 0.21 eV below the prepared one in r²SCAN+rVV10, in which the Hf atom has 5 F and 1 O as neighbours. An O and an F beside that atom have traded sites. Around the vacancy, 1 of the surface's own O has changed site. That state's energy includes this, on which the methods can differ much. The whole face can rebuild to a lower form. Its own record lists a doubt.", "r²SCAN+rVV10": 4.82, "HSE06-D3(BJ)": 4.61, "rev-vdW-DF2": 4.08, "RPBE": 2.76, "ωB97M-V": 4.88}, {"member": "I", "note": "[surface] + 2 HI → [vacancy] + HfF₂I₂ + 2 HF. It starts from a rebuilt surface, 0.21 eV below the prepared one in r²SCAN+rVV10, in which the Hf atom has 5 F and 1 O as neighbours. An O and an F beside that atom have traded sites. Around the vacancy, 1 of the surface's own O has changed site. That state's energy includes this, on which the methods can differ much. The whole face can rebuild to a lower form. Its own record lists a doubt.", "r²SCAN+rVV10": 5.17, "HSE06-D3(BJ)": 4.71, "rev-vdW-DF2": 4.36, "RPBE": 2.69, "ωB97M-V": 5.32}, {"member": "Me₂amd", "note": "[surface] + 2 H(Me₂amd) → [vacancy] + HfF₂(Me₂amd)₂ + 2 HF. It starts from a rebuilt surface, 0.21 eV below the prepared one in r²SCAN+rVV10, in which the Hf atom has 5 F and 1 O as neighbours. An O and an F beside that atom have traded sites. Around the vacancy, 1 of the surface's own O has changed site. That state's energy includes this, on which the methods can differ much. The whole face can rebuild to a lower form. Its own record lists a doubt.", "r²SCAN+rVV10": 5.17, "HSE06-D3(BJ)": 4.79, "rev-vdW-DF2": 4.34, "RPBE": 3.19, "ωB97M-V": 5.19}, {"member": "NMe₂", "note": "[surface] + 2 HNMe₂ → [vacancy] + HfF₂(NMe₂)₂ + 2 HF. It starts from a rebuilt surface, 0.21 eV below the prepared one in r²SCAN+rVV10, in which the Hf atom has 5 F and 1 O as neighbours. An O and an F beside that atom have traded sites. Around the vacancy, 1 of the surface's own O has changed site. That state's energy includes this, on which the methods can differ much. The whole face can rebuild to a lower form. Its own record lists a doubt.", "r²SCAN+rVV10": 6.78, "HSE06-D3(BJ)": 6.4, "rev-vdW-DF2": 5.79, "RPBE": 4.4, "ωB97M-V": 6.91}, {"member": "OCH₃", "note": "[surface] + 2 CH₃OH → [vacancy] + HfF₂(OCH₃)₂ + 2 HF. It starts from a rebuilt surface, 0.21 eV below the prepared one in r²SCAN+rVV10, in which the Hf atom has 5 F and 1 O as neighbours. An O and an F beside that atom have traded sites. Around the vacancy, 1 of the surface's own O has changed site. That state's energy includes this, on which the methods can differ much. The whole face can rebuild to a lower form. Its own record lists a doubt.", "r²SCAN+rVV10": 5.33, "HSE06-D3(BJ)": 4.98, "rev-vdW-DF2": 4.38, "RPBE": 2.88, "ωB97M-V": 5.41}, {"member": "acac", "note": "[surface] + 2 Hacac → [vacancy] + HfF₂(acac)₂ + 2 HF. It starts from a rebuilt surface, 0.21 eV below the prepared one in r²SCAN+rVV10, in which the Hf atom has 5 F and 1 O as neighbours. An O and an F beside that atom have traded sites. Around the vacancy, 1 of the surface's own O has changed site. That state's energy includes this, on which the methods can differ much. The whole face can rebuild to a lower form. Its own record lists a doubt.", "r²SCAN+rVV10": 3.95, "HSE06-D3(BJ)": 3.71, "rev-vdW-DF2": 3.28, "RPBE": 2.15, "ωB97M-V": 3.9}, {"member": "hfac", "note": "[surface] + 2 Hhfac → [vacancy] + HfF₂(hfac)₂ + 2 HF. It starts from a rebuilt surface, 0.21 eV below the prepared one in r²SCAN+rVV10, in which the Hf atom has 5 F and 1 O as neighbours. An O and an F beside that atom have traded sites. Around the vacancy, 1 of the surface's own O has changed site. That state's energy includes this, on which the methods can differ much. The whole face can rebuild to a lower form. Its own record lists a doubt.", "r²SCAN+rVV10": 4.0, "HSE06-D3(BJ)": 3.82, "rev-vdW-DF2": 3.34, "RPBE": 2.29, "ωB97M-V": 4.03}], "agreement": {"margin": 0.03, "all methods but RPBE": {"on_each_member's_sign": {"agree": 12, "disagree": 0}, "on_each_pair's_order": {"agree": 61, "disagree": 3, "too_close_to_tell": 2}}, "all methods": {"on_each_member's_sign": {"agree": 12, "disagree": 0}, "on_each_pair's_order": {"agree": 59, "disagree": 5, "too_close_to_tell": 2}}, "HSE06-D3(BJ) against r²SCAN+rVV10": {"on_each_member's_sign": {"agree": 12, "disagree": 0}, "on_each_pair's_order": {"agree": 62, "disagree": 2, "too_close_to_tell": 2}, "mean_difference": -0.389, "mean_absolute_difference_as_percent_of_the_mean_size": 6.4, "mean_absolute_difference_in_changes_between_members_as_percent_of_their_mean_size": 7.1}, "rev-vdW-DF2 against r²SCAN+rVV10": {"on_each_member's_sign": {"agree": 12, "disagree": 0}, "on_each_pair's_order": {"agree": 61, "disagree": 0, "too_close_to_tell": 5}, "mean_difference": -0.867, "mean_absolute_difference_as_percent_of_the_mean_size": 14.3, "mean_absolute_difference_in_changes_between_members_as_percent_of_their_mean_size": 7.2}, "ωB97M-V against r²SCAN+rVV10": {"on_each_member's_sign": {"agree": 12, "disagree": 0}, "on_each_pair's_order": {"agree": 64, "disagree": 0, "too_close_to_tell": 2}, "mean_difference": 0.045, "mean_absolute_difference_as_percent_of_the_mean_size": 1.4, "mean_absolute_difference_in_changes_between_members_as_percent_of_their_mean_size": 4.7}, "RPBE against r²SCAN+rVV10": {"on_each_member's_sign": {"agree": 12, "disagree": 0}, "on_each_pair's_order": {"agree": 60, "disagree": 4, "too_close_to_tell": 2}, "mean_difference": -2.34, "mean_absolute_difference_as_percent_of_the_mean_size": 38.6, "mean_absolute_difference_in_changes_between_members_as_percent_of_their_mean_size": 19.1}}}]}